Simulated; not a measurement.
{"series": "Guests put into the same voids of amorphous W₃₉Si₂₃N₃₈, in which only the guest changes", "guest": "Ge", "host": "amorphous W₃₉Si₂₃N₃₈", "what": "One extra Ge atom, put in turn into each cell's roomiest void and the roomiest that lies 4.5 Å or more from that, and the lowest way that was found out of the place in which it comes to rest. That can be the site of a host atom, which it has pushed away. These are single hops, often uphill or with neighbours moving too, and not a path across the film.", "method": "Plane-wave PAW DFT in our DFT code, in neutral cells at the host's own lattice, with a Gaussian smearing of 0.1 eV and no vibrational terms. r²SCAN relaxed the atoms to about 0.025 eV/Å, and ran climbing-image elastic bands to 0.06, at the one k-point (¼, ¼, ¼) and without the program's default test that a top has only one unstable direction. Its energies are single points with a search for lower electronic states, on a shifted 2×2×2 mesh, with a smooth cutoff centred on 510 eV, and are extrapolated to no smearing. PBEsol and RPBE have the same structures, scaled to the host's volume in that functional, with no relaxation or search of their own, so a very low barrier can come out negative. They start from r²SCAN's state, or for a foreign guest from V to Ni afresh, with a moment on it.", "search": "The learned potential PET-MAD-S 1.6 let the guest fall, up to six times, to any lower state that it found within 2 Å or behind a barrier under 0.3 eV. It then pulled it in up to 16 directions until it rested in a well 2 Å or more away, and relaxed up to six of those paths. r²SCAN ran up to four of the lowest. From r²SCAN's start, another learned potential then made bands to up to 32 points around the guest, and r²SCAN ran up to three of the lowest. Where r²SCAN met a lower start, both searches proposed again from there, for up to six rounds in all. r²SCAN's lowest band from the last start that moves the guest 1.8 Å or more is given, with any that ends in a well preferred. In 1 of the voids a like guest's result pointed to a much lower path or site, so its path, or its whole structure with this guest in its place, was tried too, with more rounds from any lower start. ", "definitions": "The solution energy is the cell's with the guest, less the host's and that of an atom of the guest's element. Where the host relaxed to a lower state once the guest was taken out, that state is the reference (host_settled_by_eV). The barrier is the path's top over its start, and the top over the element is the sum of those two. Any settling of the glass along the path counts in its top and end. An element's reference is its crystal, relaxed in each functional: diamond-type Ge. A rate is (kT/h) exp(−barrier/kT), with that prefactor assumed, for a guest that is already at the start. It ignores the hop back, and so is no rate of diffusion. Neighbours lie within 0.45 Å of the sum of the two covalent radii. Charges and volumes are Bader's, and are null where the program warned of unstable basins at or beside the guest, and for Be, whose charges proved erratic. Moments are Hirshfeld's, and in a host that is otherwise no magnet a small one on the cell alone may be an artefact. atoms_near lists those within 3.6 Å of the guest, by their x, y and z from it in Å. band is at the one k-point, and gives each image's distance of the guest from its start in Å, and its energy in eV. Of the other bands, an unfinished one was usually stopped as too high, so its top is no saddle, and one to no well ends under 0.05 eV below its top. band's_warnings are the program's own codes. estimated_change_at_a_relaxed_volume_eV comes from the pressures and the bulk modulus, and isn't included in any value.", "lab_check": "This missed its check. It rests on three loose measurements of Cu's activation energy, with a mark of 25% on average. The last probably includes the energy of solution, and our mean top over the element is 58% under it. We found no value that we could use for amorphous Ta–N, Ta–Si–N, Ti–Si–N, W–N or a carbide. In 32 scored cases in metallic glasses the same barrier was on average 53% off, and too low in all. So these single hops' barriers and rates shouldn't be taken for those of long-range diffusion. No solution energy was checked.", "known_errors": "Sites differ, so in nitrides and carbides a case's mean solution energy has a standard error of about 0.24 eV (34% of its typical size), and its mean barrier one of 0.23 eV (18%). In other hosts those are 0.16 eV (26%) and 0.18 eV (16%). A missed path leaves a barrier too high, and a missed site leaves a solution energy too high and usually its barrier too low. A settling of the glass that no run exposed counts as binding, and leaves a solution energy too low. The later rounds of the search lowered the first round's top by over 0.1 eV in 161 of 791 voids. In 5% of hops the motion across the top is chiefly the host's, so the barrier of the guest's own step may differ. In 15 cases, a search twice as hard from another seed moved 90 solution energies by a mean of 0.24 eV (31% of their mean size): 22 down and 14 up by over 0.1 eV, and at worst by 2.0. It moved 88 barriers by a mean of 0.29 eV (22% of their mean size): 22 down and 24 up by over 0.1 eV, and at worst by 2.5. It moved those 15 cases' mean barriers by a mean of 0.16 eV (12% of their mean size). Going from the one k-point to the mesh moved 1309 barriers of voids and vacancies by a mean of 0.05 eV (5% of their mean size), and a 3×3×3 mesh then moved 16 voids' barriers by a mean of 0.02 eV (1% of their mean size). VASP's r²SCAN, on the same structures, differed from 23 barriers by a mean of 0.005 eV (0.5% of their mean size). The test of a top's order left 13 voids' barriers unchanged, 12 of them in metallic glasses. Three more, in trial cells of nitrides, gave no comparison, as the repeat found a lower start. No larger cell was tried.", "the_host": {"cells": "3 periodic cells with no surface, chosen from four or five for a low energy and no strong Bragg peak, though so small a cell can be partly ordered or demixed. Learned potentials quenched them from the melt (NEP89, under 1 GPa, at about 7 and 30 K/ps), with springs to keep hot anions from pairing. The learned PET-MAD-S 1.6 annealed each briefly and kept whichever of 330 or more local disturbances, swaps of unlike atoms among them, lowered it, and r²SCAN relaxed it to about zero stress. Such a glass can still settle further, and a deposited film can be more porous, less pure or crystalline.", "atoms_in_a_cell": {"N": 43, "Si": 26, "W": 43}, "in_r²SCAN_without_spin": {"density_g_cm3": 10.99, "one_cell's_rough_bulk_modulus_GPa": 190, "states_at_the_Fermi_level_per_eV_and_atom": 0.27, "mean_Bader_charges_e": {"N": -1.89, "Si": 1.61, "W": 0.91}}}, "over_the_voids": {"solution_energy_eV": {"count": 6, "mean": {"r²SCAN": 0.87, "PBEsol": 0.43, "RPBE": 0.89}, "r²SCAN's_range": [0.33], "r²SCAN's_standard_error": 0.22, "methods'_agreement_beyond_0.05_eV": {"on_each_member's_sign": {"agree": 5, "disagree": 1}, "on_each_pair's_order": {"agree": 11, "disagree": 2, "too_close_to_tell": 2}}}, "barrier_eV": {"count": 6, "mean": {"r²SCAN": 1.62, "PBEsol": 1.55, "RPBE": 1.45}, "r²SCAN's_range": [0.74], "r²SCAN's_standard_error": 0.27, "methods'_agreement_beyond_0.05_eV": {"on_each_member's_sign": {"agree": 6, "disagree": 0}, "on_each_pair's_order": {"agree": 13, "disagree": 1, "too_close_to_tell": 1}}}, "top_over_the_element_eV": {"count": 6, "mean": {"r²SCAN": 2.5, "PBEsol": 1.99, "RPBE": 2.34}, "r²SCAN's_range": [1.97], "r²SCAN's_standard_error": 0.16, "methods'_agreement_beyond_0.05_eV": {"on_each_member's_sign": {"agree": 6, "disagree": 0}, "on_each_pair's_order": {"agree": 12, "disagree": 2, "too_close_to_tell": 1}}}}, "voids": [{"cell": 1, "took_the_site_of_a_host_atom": "Si", "solution_energy_eV": {"r²SCAN": 0.57, "PBEsol": 0.33, "RPBE": 0.56}, "barrier_eV": {"r²SCAN": 1.4, "PBEsol": 1.18, "RPBE": 1.15}, "top_over_the_element_eV": {"r²SCAN": 1.97, "PBEsol": 1.51, "RPBE": 1.72}, "end_over_start_eV": {"r²SCAN": 1.2, "PBEsol": 1.11, "RPBE": 1.07}, "log10_of_the_hop's_rate_per_s": {"100 °C": {"r²SCAN": -6.0, "PBEsol": -3.1, "RPBE": -2.7, "spread": 3.3}, "400 °C": {"r²SCAN": 2.7, "PBEsol": 4.3, "RPBE": 4.5, "spread": 1.8}}, "in_r²SCAN": {"start's_distance_from_the_void_Å": 2.4, "at_the_start": {"neighbours": {"N": {"count": 2, "shortest_Å": 1.9, "mean_Å": 1.91}, "Si": {"count": 1, "shortest_Å": 2.48, "mean_Å": 2.48}, "W": {"count": 3, "shortest_Å": 2.52, "mean_Å": 2.78}}, "charge_e": 0.69, "volume_Å³": 15.0, "moment_μB": 0.0, "atoms_near": "N 0.99 -1.56 -0.44; N -1.53 0.29 -1.13; Si -0.68 -0.21 2.38; W -0.11 2.22 1.18; W 0.23 -2.45 1.30; Si 1.02 -1.76 -2.17; N 0.52 -0.32 -2.98; W 0.88 1.78 -2.30; N -0.07 2.98 -0.91; Si -3.05 -0.46 -1.03; N 2.66 0.78 -1.81; W -1.85 2.51 -1.28; N -2.40 -1.00 2.30; W -1.36 0.63 -3.23"}, "host_atoms_displaced_over_1_Å_at_the_start": {"Si": 1, "W": 1}, "rise_in_the_cell's_pressure_on_insertion_GPa": 1.65, "estimated_change_at_a_relaxed_volume_eV": {"solution_energy": -0.1, "barrier": -0.06}, "at_the_top": {"neighbours": {"N": {"count": 2, "shortest_Å": 1.86, "mean_Å": 2.07}, "Si": {"count": 3, "shortest_Å": 2.55, "mean_Å": 2.6}, "W": {"count": 2, "shortest_Å": 2.59, "mean_Å": 2.78}}, "charge_e": 0.6, "volume_Å³": 15.6, "moment_μB": 0.0, "atoms_near": "N -1.74 -0.41 0.51; N 2.23 -0.51 0.08; Si -2.32 1.06 -0.09; Si 0.20 0.94 2.40; W 1.34 -1.34 1.77; N 0.13 -2.52 0.68; N -1.31 2.14 -0.91; Si 2.01 -0.54 -1.68; W -0.41 1.50 -2.53; N 1.16 -2.03 -2.09; N 1.53 0.77 -2.67; Si 0.33 -3.03 -0.94; N 1.26 3.15 -0.20; N -1.45 0.54 3.12; W -2.40 -1.11 2.32"}, "moving_most_across_the_top": "the guest", "at_the_end": {"neighbours": {"N": {"count": 2, "shortest_Å": 1.84, "mean_Å": 1.94}, "Si": {"count": 3, "shortest_Å": 2.62, "mean_Å": 2.71}, "W": {"count": 2, "shortest_Å": 2.59, "mean_Å": 2.81}}, "charge_e": 0.74, "volume_Å³": 15.3, "moment_μB": 0.0}, "jump_Å": 2.21, "neighbours_left_behind": 5, "other_atoms_that_moved_over_1_Å": ["N 1.3", "N 1.2"], "band": [[0.0, 0.0], [0.1, 0.79], [0.1, 0.77], [0.1, 0.24], [0.5, 0.09], [0.3, 0.4], [0.6, 1.17], [0.6, 1.17], [0.7, 1.13], [1.6, 1.34], [2.2, 1.17]], "band's_warnings": ["neb_end_point"], "other_bands'_tops_eV": ["3.12", "1.71 (unfinished)", "2.34 (unfinished)", "3.43 (unfinished)"], "moved_with_spin": false, "rise_in_the_cell's_pressure_from_start_to_top_GPa": 0.58}}, {"cell": 1, "solution_energy_eV": {"r²SCAN": 0.33, "PBEsol": 0.19, "RPBE": 0.5}, "barrier_eV": {"PBEsol": 2.15, "RPBE": 2.07}, "top_over_the_element_eV": {"PBEsol": 2.34, "RPBE": 2.58}, "end_over_start_eV": {"PBEsol": 1.81, "RPBE": 1.8}, "log10_of_the_hop's_rate_per_s": {"100 °C": {"r²SCAN": -19.8, "PBEsol": -16.2, "RPBE": -15.1, "spread": 4.7}, "400 °C": {"r²SCAN": -5.0, "PBEsol": -3.0, "RPBE": -2.4, "spread": 2.6}}, "in_r²SCAN": {"start's_distance_from_the_void_Å": 1.6, "at_the_start": {"neighbours": {"N": {"count": 3, "shortest_Å": 1.85, "mean_Å": 1.98}, "W": {"count": 1, "shortest_Å": 2.55, "mean_Å": 2.55}}, "charge_e": 1.13, "volume_Å³": 13.6, "moment_μB": 0.0}, "host_atoms_displaced_over_1_Å_at_the_start": {"N": 1}, "rise_in_the_cell's_pressure_on_insertion_GPa": 1.28, "estimated_change_at_a_relaxed_volume_eV": {"solution_energy": -0.07, "barrier": 0.01}, "at_the_top": {"neighbours": {"Si": {"count": 2, "shortest_Å": 2.57, "mean_Å": 2.64}, "W": {"count": 2, "shortest_Å": 2.47, "mean_Å": 2.67}}, "charge_e": 0.18, "volume_Å³": 17.6, "moment_μB": 0.0, "cell's_moment_μB": 0.8}, "moving_most_across_the_top": "the guest", "at_the_end": {"neighbours": {"N": {"count": 2, "shortest_Å": 2.03, "mean_Å": 2.08}, "W": {"count": 2, "shortest_Å": 2.58, "mean_Å": 2.61}}, "charge_e": 0.52, "volume_Å³": 16.3, "moment_μB": 0.0, "cell's_moment_μB": 0.7}, "jump_Å": 2.42, "neighbours_left_behind": 3, "other_atoms_that_moved_over_1_Å": [], "band": [[0.0, 0.0], [0.1, 0.09], [0.3, 0.7], [0.6, 1.14], [1.1, 2.11], [1.6, 2.43], [2.4, 2.12]], "other_bands'_tops_eV": ["2.43", "2.18 (to no well)", "3.33 (unfinished)", "3.56 (unfinished)", "3.86 (unfinished)"], "moved_with_spin": false, "rise_in_the_cell's_pressure_from_start_to_top_GPa": -0.16}}, {"cell": 2, "solution_energy_eV": {"r²SCAN": 1.33, "PBEsol": 0.84, "RPBE": 1.29}, "barrier_eV": {"r²SCAN": 0.74, "PBEsol": 0.7, "RPBE": 0.73}, "top_over_the_element_eV": {"PBEsol": 1.54, "RPBE": 2.02}, "end_over_start_eV": {"r²SCAN": 0.31, "PBEsol": 0.2, "RPBE": 0.22}, "log10_of_the_hop's_rate_per_s": {"100 °C": {"r²SCAN": 2.9, "PBEsol": 3.5, "RPBE": 3.0, "spread": 0.6}, "400 °C": {"r²SCAN": 7.6, "PBEsol": 7.9, "RPBE": 7.7, "spread": 0.3}}, "in_r²SCAN": {"start's_distance_from_the_void_Å": 2.1, "at_the_start": {"neighbours": {"N": {"count": 2, "shortest_Å": 2.03, "mean_Å": 2.03}, "Si": {"count": 1, "shortest_Å": 2.31, "mean_Å": 2.31}, "W": {"count": 2, "shortest_Å": 2.63, "mean_Å": 2.81}}, "charge_e": 0.41, "volume_Å³": 15.7, "moment_μB": 0.0, "cell's_moment_μB": 0.6}, "host_atoms_displaced_over_1_Å_at_the_start": {}, "rise_in_the_cell's_pressure_on_insertion_GPa": 0.93, "estimated_change_at_a_relaxed_volume_eV": {"solution_energy": -0.03, "barrier": 0.0}, "at_the_top": {"neighbours": {"N": {"count": 2, "shortest_Å": 1.92, "mean_Å": 1.98}, "Si": {"count": 1, "shortest_Å": 2.28, "mean_Å": 2.28}, "W": {"count": 1, "shortest_Å": 3.12, "mean_Å": 3.12}}, "charge_e": 0.53, "volume_Å³": 17.7, "moment_μB": 0.0, "cell's_moment_μB": 0.6}, "moving_most_across_the_top": "the guest", "at_the_end": {"neighbours": {"N": {"count": 2, "shortest_Å": 2.02, "mean_Å": 2.19}, "Si": {"count": 1, "shortest_Å": 2.61, "mean_Å": 2.61}, "W": {"count": 1, "shortest_Å": 2.79, "mean_Å": 2.79}}, "charge_e": 0.71, "volume_Å³": 16.2, "moment_μB": 0.0, "cell's_moment_μB": 0.4}, "jump_Å": 2.41, "neighbours_left_behind": 3, "other_atoms_that_moved_over_1_Å": [], "band": [[0.0, 0.0], [0.3, 0.28], [0.7, 0.73], [1.2, 0.3], [1.5, 0.02], [1.7, -0.06], [2.0, 0.07], [2.3, 0.3], [2.4, 0.37], [2.4, 0.33]], "band's_warnings": ["neb_end_point"], "other_bands'_tops_eV": ["0.73", "3.08 (unfinished)", "3.92 (unfinished)"], "moved_with_spin": false, "rise_in_the_cell's_pressure_from_start_to_top_GPa": -0.05}}, {"cell": 2, "solution_energy_eV": {"r²SCAN": 0.51, "PBEsol": -0.06, "RPBE": 0.57}, "barrier_eV": {"r²SCAN": 2.29, "PBEsol": 2.46, "RPBE": 2.13}, "top_over_the_element_eV": {"r²SCAN": 2.8, "PBEsol": 2.41, "RPBE": 2.7}, "end_over_start_eV": {"r²SCAN": 1.75, "PBEsol": 1.97, "RPBE": 1.66}, "log10_of_the_hop's_rate_per_s": {"100 °C": {"r²SCAN": -18.0, "PBEsol": -20.4, "RPBE": -15.8, "spread": 4.6}, "400 °C": {"r²SCAN": -4.0, "PBEsol": -5.3, "RPBE": -2.8, "spread": 2.5}}, "in_r²SCAN": {"start's_distance_from_the_void_Å": 1.3, "at_the_start": {"neighbours": {"N": {"count": 2, "shortest_Å": 2.11, "mean_Å": 2.19}, "Si": {"count": 1, "shortest_Å": 2.54, "mean_Å": 2.54}, "W": {"count": 5, "shortest_Å": 2.56, "mean_Å": 2.75}}, "charge_e": 0.25, "volume_Å³": 14.9, "moment_μB": 0.0}, "host_atoms_displaced_over_1_Å_at_the_start": {}, "rise_in_the_cell's_pressure_on_insertion_GPa": 0.54, "estimated_change_at_a_relaxed_volume_eV": {"solution_energy": -0.01, "barrier": -0.07}, "at_the_top": {"neighbours": {"N": {"count": 1, "shortest_Å": 1.94, "mean_Å": 1.94}, "W": {"count": 5, "shortest_Å": 2.48, "mean_Å": 2.65}}, "charge_e": 0.37, "volume_Å³": 14.1, "moment_μB": 0.0}, "moving_most_across_the_top": "the guest", "at_the_end": {"neighbours": {"N": {"count": 2, "shortest_Å": 1.91, "mean_Å": 1.95}, "W": {"count": 6, "shortest_Å": 2.51, "mean_Å": 2.74}}, "charge_e": 0.64, "volume_Å³": 12.6, "moment_μB": 0.0}, "jump_Å": 2.82, "neighbours_left_behind": 7, "other_atoms_that_moved_over_1_Å": ["W 1.1"], "band": [[0.0, 0.0], [0.7, 0.12], [0.9, 0.2], [1.0, 0.49], [1.0, 0.54], [1.1, 0.66], [1.5, 1.2], [2.2, 2.17], [2.8, 1.64]], "other_bands'_tops_eV": ["2.17", "2.64", "2.61 (unfinished)", "2.61 (unfinished)", "2.64 (unfinished)"], "moved_with_spin": false, "rise_in_the_cell's_pressure_from_start_to_top_GPa": 1.17}}, {"cell": 3, "doubts": ["Some of these results are doubtful; see the notes after them."], "barrier_eV": {"PBEsol": 1.14, "RPBE": 1.06}, "end_over_start_eV": {"PBEsol": 0.79, "RPBE": 0.75}, "log10_of_the_hop's_rate_per_s": {"100 °C": {"r²SCAN": -2.9, "PBEsol": -2.5, "RPBE": -1.4, "spread": 1.5}, "400 °C": {"r²SCAN": 4.4, "PBEsol": 4.6, "RPBE": 5.2, "spread": 0.8}}, "host_settled_by_eV": {"r²SCAN": 0.65}, "in_r²SCAN": {"start's_distance_from_the_void_Å": 0.7, "at_the_start": {"neighbours": {"N": {"count": 2, "shortest_Å": 1.97, "mean_Å": 2.04}, "W": {"count": 2, "shortest_Å": 2.67, "mean_Å": 2.89}}, "charge_e": 0.82, "volume_Å³": 16.5, "moment_μB": 0.0}, "host_atoms_displaced_over_1_Å_at_the_start": {}, "rise_in_the_cell's_pressure_on_insertion_GPa": 1.17, "estimated_change_at_a_relaxed_volume_eV": {"solution_energy": -0.06, "barrier": -0.02}, "at_the_top": {"neighbours": {"N": {"count": 2, "shortest_Å": 1.83, "mean_Å": 2.08}, "W": {"count": 1, "shortest_Å": 3.04, "mean_Å": 3.04}}, "charge_e": 0.9, "volume_Å³": 16.3, "moment_μB": 0.0}, "moving_most_across_the_top": "the guest", "at_the_end": {"neighbours": {"N": {"count": 3, "shortest_Å": 1.91, "mean_Å": 2.0}, "Si": {"count": 2, "shortest_Å": 2.59, "mean_Å": 2.63}}, "charge_e": 1.16, "volume_Å³": 14.2, "moment_μB": 0.0}, "jump_Å": 2.14, "neighbours_left_behind": 4, "other_atoms_that_moved_over_1_Å": [], "band": [[0.0, 0.0], [0.4, 0.23], [0.9, 0.57], [1.4, 0.95], [1.7, 1.2], [2.0, 0.99], [2.1, 0.79]], "other_bands'_tops_eV": ["1.20", "1.20", "1.54 (unfinished)", "1.43 (unfinished)"], "moved_with_spin": false, "rise_in_the_cell's_pressure_from_start_to_top_GPa": 0.21}, "notes_on_the_results": {"doubts": ["The host settled by 0.7 eV around this guest, so its cell is no longer quite the one that other guests met."]}}, {"cell": 3, "solution_energy_eV": {"r²SCAN": 0.8, "PBEsol": 0.16, "RPBE": 0.71}, "barrier_eV": {"PBEsol": 1.68, "RPBE": 1.56}, "top_over_the_element_eV": {"r²SCAN": 2.51, "PBEsol": 1.84, "RPBE": 2.26}, "end_over_start_eV": {"r²SCAN": 0.79, "PBEsol": 0.95, "RPBE": 0.84}, "log10_of_the_hop's_rate_per_s": {"100 °C": {"r²SCAN": -10.2, "PBEsol": -9.9, "RPBE": -8.1, "spread": 2.1}, "400 °C": {"r²SCAN": 0.4, "PBEsol": 0.5, "RPBE": 1.5, "spread": 1.1}}, "in_r²SCAN": {"start's_distance_from_the_void_Å": 1.4, "at_the_start": {"neighbours": {"N": {"count": 2, "shortest_Å": 1.95, "mean_Å": 2.13}, "W": {"count": 4, "shortest_Å": 2.52, "mean_Å": 2.73}}, "charge_e": 0.53, "volume_Å³": 13.9, "moment_μB": 0.0}, "host_atoms_displaced_over_1_Å_at_the_start": {"N": 2, "Si": 1, "W": 1}, "rise_in_the_cell's_pressure_on_insertion_GPa": 1.79, "estimated_change_at_a_relaxed_volume_eV": {"solution_energy": -0.07, "barrier": -0.01}, "at_the_top": {"neighbours": {"N": {"count": 2, "shortest_Å": 1.91, "mean_Å": 1.98}, "W": {"count": 4, "shortest_Å": 2.53, "mean_Å": 2.92}}, "charge_e": 0.8, "volume_Å³": 13.9, "moment_μB": 0.0}, "moving_most_across_the_top": "the guest", "at_the_end": {"neighbours": {"N": {"count": 2, "shortest_Å": 2.09, "mean_Å": 2.14}, "Si": {"count": 1, "shortest_Å": 2.61, "mean_Å": 2.61}, "W": {"count": 6, "shortest_Å": 2.57, "mean_Å": 2.8}}, "charge_e": 0.28, "volume_Å³": 13.9, "moment_μB": 0.0}, "jump_Å": 2.65, "neighbours_left_behind": 2, "other_atoms_that_moved_over_1_Å": ["Si 2.1", "Si 1.4", "W 1.1"], "band": [[0.0, 0.0], [0.1, 0.4], [0.4, 1.0], [0.8, 0.83], [0.8, 0.7], [0.9, 1.09], [1.6, 1.58], [2.3, 1.06], [2.7, 0.41], [2.7, 0.57], [2.6, 0.59]], "band's_warnings": ["neb_end_point"], "other_bands'_tops_eV": ["1.78", "3.39 (unfinished)", "4.65 (unfinished)"], "moved_with_spin": false, "rise_in_the_cell's_pressure_from_start_to_top_GPa": 0.09}}], "run_times": ["a search for paths on the learned potential PET-MAD-S 1.6 (113 atoms): 2,953 s on 16 vCPUs (Intel Xeon).", "r²SCAN relaxations and elastic bands in our DFT code, for a guest in a void, 21 runs (113 atoms): 25 to 105 s each on one H100.", "searches for saddles and their ends with a learned potential, and not DFT, 10 runs (113 atoms): 38 to 94 s each on one shared H100.", "a search for paths on the learned potential PET-MAD-S 1.6, 4 runs (113 atoms): 1,047 to 2,219 s each on 4 vCPUs (AMD EPYC, Intel Xeon).", "searches for lower electronic states, and single points in r²SCAN, PBEsol and RPBE, in our DFT code, 8 runs (112 to 113 atoms): 30 to 129 s each on one H100.", "r²SCAN relaxation of an element's crystal in our DFT code (2 atoms): 7 s on 8 vCPUs (AMD EPYC).", "PBEsol relaxation of an element's crystal in our DFT code (2 atoms): 6 s on 8 vCPUs (AMD EPYC).", "RPBE relaxation of an element's crystal in our DFT code (2 atoms): 7 s on 8 vCPUs (AMD EPYC).", "searches for lower electronic states, and single points in r²SCAN, PBEsol and RPBE, in our DFT code, 2 runs (112 atoms): 32 s each on one H200."]}